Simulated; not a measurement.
{"material": "P6/mmm YGa₂(10-11) on P6₃/mmc V₂AlC(0001)", "family": "joints between two conductors", "design": {"substrate": "V2AlC", "film": "YGa2", "fit": 1}, "method": "One abrupt interface between two stoichiometric slabs in vacuum, at 0 K, with the film strained to the substrate. Indices are on the axes of each space group's standard setting. Each crystal was relaxed beforehand in r²SCAN+rVV10 in VASP. The learned potential PET-MAD ranked its faces and endings, and with D3 chose the arrangement, and but for magnetic metals and some other magnets set the film's thinning and inner displacements and each slab's far face, which DFT holds as they are. r²SCAN+rVV10 in our DFT code (PAW, 480 eV, dipole correction) relaxed up to 6 Å on each side of the interface, and the same atoms of each slab alone, for up to three pairs of endings. The values are those of the pair with the highest work of separation less the cost of its two cuts, which is the potential's less what the bare slabs gain in DFT.", "check_against_measurements": {"summary": "The works were compared with published values for 30 pairs. The 6 pairs of solid elements, whose values rest on estimated surface energies, were 0.27 J/m² off (root mean square), but the 24 of a metal on a carbide, nitride or boride, mostly measured as liquid drops and then raised by 28% (the median by which the solid metals' calculated surface energies exceed their liquids' measured surface tensions), were 1.3 J/m² too high on average, and their differences hardly beat predicting none (1.15 against 1.26 J/m²). The work functions of 41 faces, nearly all of elements, were 0.31 eV off, and 0.11 eV too low on average. Works between other compounds, and the distance, are unchecked. About a fifth of the library was added after this comparison: most of its magnets, ordered alloys and semimetals, every crystal of over 24 atoms, and those with Pr, Nd or a noble gas.", "properties": {"work of separation": {"bar": "missed, with an error in a change of 1.18 J/m², against a bar of 0.45 and 1.44 for predicting no change", "least_change_taken_as_resolved": "1.45 J/m²"}, "contact potential": {"bar": "missed, with an error in a change of 0.41 eV, against a bar of 0.30 and 0.82 for predicting no change", "least_change_taken_as_resolved": "0.45 eV"}}}, "warnings": ["Nothing tests how far the two crystals would react in time, or whether this interface could be grown. Other faces, endings or oxygen contents can give very different values."], "substrate": {"formula": "V2AlC", "space_group": "P6_3/mmc", "lattice_lengths_A": [2.88, 2.88, 13.097], "face": "(0001)", "cells_in_the_ending": 1, "outer_planes_before_relaxing": "V, C at 1.1 Å, V at 2.3 Å", "on_the_relaxed_bare_face": "each element's outermost atom lies at a depth of 0.0 Å for V, 1.0 Å for C and 4.4 Å for Al", "bare_work_function_eV": 4.9}, "film": {"formula": "YGa2", "space_group": "P6/mmm", "lattice_lengths_A": [4.164, 4.164, 4.111], "face": "(10-11)", "cells_in_the_ending": 1, "outer_planes_before_relaxing": "Ga, Y at 0.5 Å, Ga at 0.9 Å, Ga at 2.7 Å", "on_the_relaxed_bare_face": "each element's outermost atom lies at a depth of 0.0 Å for Ga and 0.5 Å for Y", "note": "The lattice lengths are the unstrained crystal's, and the bare levels the strained film's.", "bare_work_function_eV": 4.16}, "fit": "4 cells of YGa₂(10-11) on 12 of V₂AlC(0001), with [11-2-3] along [11-20], in 86.2 Å² and 156 atoms; the film is strained by −1.5% and −3.9% in the plane and +2.4% along its normal", "values": {"work_of_separation_J_per_m2": 3.45, "shortest_distance_across_A": 2.44, "contact_potential_eV": -0.74}, "standard_errors": {}, "definitions": {"work_of_separation_J_per_m2": "The energy to part the interface into two relaxed slabs, with the film still strained.", "shortest_distance_across_A": "The shortest distance between an atom of the substrate and one of the film.", "contact_potential_eV": "The film's work function less the substrate's, on the bare faces that join."}, "search": ["the learned potential PET-MAD, with D3's dispersion, relaxed 32 placings of 2 pairs of endings, and has a work of separation of 3.88 J/m² for this one", "V₂AlC ends, before relaxing and in one cell of its face, in V, C at 1.1 Å, V at 2.3 Å", "YGa₂ ends, before relaxing and in one cell of its face, in Ga, Y at 0.5 Å, Ga at 0.9 Å, Ga at 2.7 Å"], "other_endings": [], "bonding": "shortest distance across 2.44 Å (Ga–V, the film's atom first); contacts within 1.17 times their covalent radii and 0.7 Å of both atoms' shortest: Ga–V 26.7 per nm² at 2.44–3.19 Å, Y–V 7.0 per nm² at 2.85–3.23 Å", "structure": {"cell_A": [[-5.759, 0.0, 0.0], [0.0, -14.964, 0.0], [0.0, 0.0, 38.4]], "symbols": "Al V C V Al V C V Al V C V Al V C V Al V C V Al V C V Al V C V Al V C V Al V C V Al V C V Al V C V Al V C V Al V C V Al V C V Al V C V Al V C V Al V C V Al V C V Al V C V Al V C V Al V C V Al V C V Al V C V Al V C V Ga Y Ga Ga Y Ga Ga Y Ga Ga Y Ga Ga Y Ga Ga Y Ga Ga Y Ga Ga Y Ga Ga Y Ga Ga Y Ga Ga Y Ga Ga Y Ga Ga Y Ga Ga Y Ga Ga Y Ga Ga Y Ga Ga Y Ga Ga Y Ga Ga Y Ga Ga Y Ga", "substrate_atoms": 96, "positions_from_the_learned_potential_A": [[-4.32, -10.8, 6.72], [-2.88, -11.64, 8.92], [-4.32, -12.47, 10.04], [-4.32, -10.8, 11.18], [-2.88, -11.64, 13.32], [-4.35, -10.81, 15.47], [-4.38, -12.5, 16.58], [-2.98, -11.66, 17.65], [-1.44, -10.8, 6.72], [-5.76, -11.64, 8.92], [-1.44, -12.47, 10.04], [-1.44, -10.8, 11.18], [-0.0, -11.64, 13.32], [-1.47, -10.78, 15.49], [-1.49, -12.45, 16.58], [-0.05, -11.64, 17.71], [-2.88, -8.31, 6.72], [-1.44, -9.14, 8.92], [-2.88, -9.97, 10.04], [-2.88, -8.31, 11.18], [-1.44, -9.14, 13.32], [-2.83, -8.34, 15.48], [-2.89, -9.97, 16.64], [-1.48, -9.16, 17.9], [-4.32, -5.81, 6.72], [-2.88, -6.65, 8.92], [-4.32, -7.48, 10.04], [-4.32, -5.82, 11.18], [-2.88, -6.65, 13.32], [-4.28, -5.81, 15.44], [-4.27, -7.48, 16.53], [-2.81, -6.63, 17.64], [-5.76, -8.31, 6.72], [-4.32, -9.14, 8.92], [-5.76, -9.97, 10.04], [-5.76, -8.31, 11.18], [-4.32, -9.14, 13.32], [-0.02, -8.34, 15.47], [-0.04, -9.98, 16.63], [-4.35, -9.1, 17.65], [-1.44, -5.81, 6.72], [-5.76, -6.65, 8.92], [-1.44, -7.48, 10.04], [-1.44, -5.82, 11.18], [-0.0, -6.65, 13.32], [-1.4, -5.8, 15.46], [-1.4, -7.49, 16.62], [-5.67, -6.66, 17.62], [-2.88, -3.32, 6.72], [-1.44, -4.15, 8.92], [-2.88, -4.98, 10.04], [-2.88, -3.32, 11.18], [-1.44, -4.16, 13.32], [-2.84, -3.3, 15.51], [-2.83, -4.98, 16.55], [-1.4, -4.24, 17.79], [-4.32, -0.83, 6.72], [-2.88, -1.66, 8.92], [-4.32, -2.49, 10.04], [-4.32, -0.83, 11.18], [-2.88, -1.66, 13.32], [-4.32, -0.84, 15.51], [-4.29, -2.49, 16.65], [-2.88, -1.61, 17.8], [-5.76, -3.32, 6.72], [-4.32, -4.15, 8.92], [-5.76, -4.98, 10.04], [-5.76, -3.32, 11.18], [-4.32, -4.16, 13.32], [-5.74, -3.32, 15.51], [-5.7, -4.98, 16.6], [-4.21, -4.18, 17.7], [-1.44, -0.83, 6.72], [-5.76, -1.66, 8.92], [-1.44, -2.49, 10.04], [-1.44, -0.83, 11.18], [-0.0, -1.66, 13.32], [-1.45, -0.85, 15.51], [-1.44, -2.51, 16.68], [-5.75, -1.71, 17.75], [-2.88, -13.3, 6.72], [-1.44, -14.13, 8.92], [-2.88, -14.96, 10.04], [-2.88, -13.3, 11.18], [-1.44, -14.13, 13.32], [-2.92, -13.33, 15.48], [-2.91, -14.95, 16.65], [-1.46, -14.09, 17.71], [-5.76, -13.3, 6.72], [-4.32, -14.13, 8.92], [-5.76, -14.96, 10.04], [-5.76, -13.3, 11.18], [-4.32, -14.13, 13.32], [-0.04, -13.32, 15.47], [-0.03, -0.02, 16.62], [-4.41, -14.13, 17.77], [-0.1, -2.17, 31.68], [-3.24, -3.33, 31.23], [-0.38, -4.42, 30.87], [-3.4, -1.25, 29.07], [-0.51, -2.32, 28.47], [-3.31, -3.36, 27.96], [-4.93, -3.96, 26.31], [-3.41, -1.26, 25.74], [-0.45, -2.3, 25.18], [-2.01, -2.88, 23.45], [-4.9, -3.92, 22.93], [-3.54, -1.28, 22.46], [-4.48, -1.6, 20.09], [-3.08, -13.9, 20.48], [-5.3, -4.0, 19.94], [-4.42, -5.92, 31.68], [-1.8, -7.08, 31.23], [-4.7, -8.16, 30.87], [-1.96, -4.99, 29.07], [-4.83, -6.07, 28.47], [-1.87, -7.1, 27.96], [-3.49, -7.7, 26.31], [-1.97, -5.0, 25.74], [-4.77, -6.04, 25.18], [-0.56, -6.52, 23.45], [-3.41, -7.7, 22.96], [-2.19, -5.07, 22.42], [-3.19, -5.38, 19.95], [-1.94, -2.82, 20.51], [-3.51, -7.83, 19.75], [-2.98, -9.66, 31.68], [-0.36, -10.82, 31.23], [-3.26, -11.9, 30.87], [-0.52, -8.73, 29.07], [-3.39, -9.81, 28.47], [-0.43, -10.84, 27.96], [-2.05, -11.44, 26.31], [-0.53, -8.74, 25.74], [-3.33, -9.78, 25.18], [-4.86, -10.44, 23.5], [-1.95, -11.41, 22.99], [-0.49, -8.73, 22.67], [-1.85, -9.22, 20.83], [-0.52, -6.67, 20.41], [-1.79, -11.32, 19.76], [-1.54, -13.4, 31.68], [-4.68, -14.56, 31.23], [-1.82, -0.68, 30.87], [-4.84, -12.48, 29.07], [-1.95, -13.55, 28.47], [-4.75, -14.59, 27.96], [-0.61, -0.22, 26.31], [-4.85, -12.48, 25.74], [-1.89, -13.52, 25.18], [-3.43, -14.08, 23.46], [-0.53, -0.2, 22.94], [-4.95, -12.56, 22.38], [-0.04, -13.03, 19.98], [-4.67, -10.34, 20.43], [-0.79, -0.37, 19.84]], "relaxed_positions_A": [[-4.32, -10.8, 6.72], [-2.88, -11.64, 8.92], [-4.32, -12.47, 10.04], [-4.32, -10.8, 11.18], [-2.88, -11.64, 13.32], [-4.35, -10.81, 15.48], [-4.39, -12.51, 16.6], [-2.98, -11.67, 17.67], [-1.44, -10.8, 6.72], [-5.76, -11.64, 8.92], [-1.44, -12.47, 10.04], [-1.44, -10.8, 11.18], [0.0, -11.64, 13.32], [-1.47, -10.79, 15.5], [-1.49, -12.45, 16.6], [-0.04, -11.63, 17.72], [-2.88, -8.31, 6.72], [-1.44, -9.14, 8.92], [-2.88, -9.97, 10.04], [-2.88, -8.31, 11.18], [-1.44, -9.14, 13.32], [-2.83, -8.34, 15.48], [-2.89, -9.97, 16.66], [-1.46, -9.14, 17.88], [-4.32, -5.81, 6.72], [-2.88, -6.65, 8.92], [-4.32, -7.48, 10.04], [-4.32, -5.82, 11.18], [-2.88, -6.65, 13.32], [-4.28, -5.82, 15.43], [-4.26, -7.48, 16.52], [-2.81, -6.62, 17.64], [-5.76, -8.31, 6.72], [-4.32, -9.14, 8.92], [-5.76, -9.97, 10.04], [-5.76, -8.31, 11.18], [-4.32, -9.14, 13.32], [-0.0, -8.34, 15.46], [-0.04, -9.97, 16.63], [-4.36, -9.1, 17.66], [-1.44, -5.81, 6.72], [-5.76, -6.65, 8.92], [-1.44, -7.48, 10.04], [-1.44, -5.82, 11.18], [0.0, -6.65, 13.32], [-1.4, -5.81, 15.45], [-1.4, -7.5, 16.6], [-5.67, -6.68, 17.59], [-2.88, -3.32, 6.72], [-1.44, -4.15, 8.92], [-2.88, -4.98, 10.04], [-2.88, -3.32, 11.18], [-1.44, -4.16, 13.32], [-2.84, -3.3, 15.49], [-2.82, -4.99, 16.53], [-1.39, -4.23, 17.78], [-4.32, -0.83, 6.72], [-2.88, -1.66, 8.92], [-4.32, -2.49, 10.04], [-4.32, -0.83, 11.18], [-2.88, -1.66, 13.32], [-4.34, -0.85, 15.51], [-4.3, -2.51, 16.65], [-2.89, -1.62, 17.79], [-5.76, -3.32, 6.72], [-4.32, -4.15, 8.92], [-5.76, -4.98, 10.04], [-5.76, -3.32, 11.18], [-4.32, -4.16, 13.32], [-5.74, -3.32, 15.5], [-5.71, -4.99, 16.59], [-4.22, -4.22, 17.67], [-1.44, -0.83, 6.72], [-5.76, -1.66, 8.92], [-1.44, -2.49, 10.04], [-1.44, -0.83, 11.18], [0.0, -1.66, 13.32], [-1.47, -0.85, 15.5], [-1.44, -2.52, 16.67], [-5.77, -1.73, 17.75], [-2.88, -13.3, 6.72], [-1.44, -14.13, 8.92], [-2.88, -14.96, 10.04], [-2.88, -13.3, 11.18], [-1.44, -14.13, 13.32], [-2.93, -13.32, 15.49], [-2.92, -14.96, 16.65], [-1.48, -14.1, 17.68], [-5.76, -13.3, 6.72], [-4.32, -14.13, 8.92], [-5.76, -14.96, 10.04], [-5.76, -13.3, 11.18], [-4.32, -14.13, 13.32], [-0.04, -13.31, 15.48], [-0.04, -0.03, 16.63], [-4.43, -14.16, 17.78], [-0.05, -2.09, 31.72], [-3.19, -3.25, 31.27], [-0.32, -4.34, 30.9], [-3.34, -1.17, 29.1], [-0.45, -2.24, 28.51], [-3.25, -3.28, 28.0], [-4.87, -3.88, 26.35], [-3.35, -1.18, 25.78], [-0.39, -2.22, 25.22], [-1.99, -2.8, 23.52], [-4.87, -3.85, 22.96], [-3.52, -1.2, 22.49], [-4.42, -1.37, 20.01], [-3.04, -13.78, 20.51], [-5.29, -3.8, 19.86], [-4.37, -5.83, 31.72], [-1.75, -6.99, 31.27], [-4.64, -8.08, 30.9], [-1.9, -4.91, 29.1], [-4.77, -5.98, 28.51], [-1.81, -7.02, 28.0], [-3.43, -7.62, 26.35], [-1.91, -4.92, 25.78], [-4.71, -5.96, 25.22], [-0.53, -6.47, 23.5], [-3.36, -7.64, 22.96], [-2.13, -4.99, 22.47], [-3.23, -5.33, 19.92], [-2.0, -2.79, 20.53], [-3.51, -7.8, 19.74], [-2.93, -9.57, 31.72], [-0.31, -10.73, 31.27], [-3.2, -11.82, 30.9], [-0.46, -8.65, 29.1], [-3.33, -9.72, 28.51], [-0.37, -10.76, 28.0], [-1.99, -11.36, 26.35], [-0.47, -8.66, 25.78], [-3.27, -9.7, 25.22], [-4.81, -10.34, 23.53], [-1.92, -11.31, 23.02], [-0.44, -8.65, 22.65], [-1.82, -9.15, 20.82], [-0.51, -6.54, 20.38], [-1.75, -11.24, 19.74], [-1.49, -13.32, 31.72], [-4.63, -14.47, 31.27], [-1.76, -0.6, 30.9], [-4.78, -12.39, 29.1], [-1.89, -13.46, 28.51], [-4.69, -14.5, 28.0], [-0.55, -0.14, 26.35], [-4.79, -12.4, 25.78], [-1.83, -13.44, 25.22], [-3.38, -14.0, 23.5], [-0.51, -0.12, 22.94], [-4.93, -12.49, 22.44], [-0.02, -13.03, 19.93], [-4.66, -10.31, 20.43], [-0.86, -0.37, 19.78]], "largest_force_eV_per_A": 0.063}, "run_times": ["structure search with the learned potential PET-MAD and D3 (156 atoms): 207 s on 16 vCPUs (AMD EPYC).", "r²SCAN+rVV10 relaxation of a slab in our DFT code, 3 runs (60 to 156 atoms): 31 to 340 s each on 16 vCPUs (AMD EPYC).", "r²SCAN+rVV10 single point of a slab in our DFT code, 3 runs (60 to 156 atoms): 22 to 192 s each on 16 vCPUs (AMD EPYC)."]}